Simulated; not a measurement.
{"formula": "Ba7AgSb2O2", "space_group": "I4/mmm", "property": "relaxed structure and formation energy", "method": {"name": "r²SCAN+rVV10", "program": "dft"}, "notes": ["A learned potential took the relaxation's first steps, and DFT finished it. No distortion of lower symmetry was looked for, except any that an order of spins or orbitals brings, so the crystal may be unstable against one.", "The values with spin–orbit coupling rest on a further run, with no atom moved and the spins started along c. All the others leave it out.", "The hull is built from a list of measured and predicted phases of these elements, in the same method. Most of those were relaxed by a learned potential and then loosely by DFT, which in a few left the potential's cell as it was.", "In our tests the cohesive energies of 22 transition metals missed by 0.4 eV per atom on average, and a compound carries its elements' errors in proportion.", "A label such as Ba1 counts that element's sites, in the structure's order.", "The formation energy is relative to bcc Ba, fcc Ag, rhombohedral Sb and O₂ molecules.", "Our list of phases has no other structure of this formula, so none was compared.", "r²SCAN+rVV10 can give a metal moments that are too large, or that the real one lacks, and can choose the wrong order."], "caution": "Some of these results are doubtful; see the notes after them.", "values": {"formation_energy_eV_per_atom": -1.529, "energy_above_hull_meV_per_atom": 41, "cohesive_energy_eV_per_atom": 4.03, "band_gap_eV": 0.0, "states_at_fermi_level_per_eV_per_atom": 0.16, "unenhanced_sommerfeld_coefficient_mJ_per_K2_per_mol_of_atoms": 0.38, "density_g_per_cm3": 5.44, "volume_Å3_per_atom": 34.17, "magnetic_order": "antiferromagnetic", "kind_of_order_is_decided_in_this_method": true, "net_moment_μB_per_formula_unit": 0.0, "formation_energy_with_spin_orbit_eV_per_atom": -1.53, "band_gap_with_spin_orbit_eV": 0.0, "states_at_fermi_level_with_spin_orbit_per_eV_per_atom": 0.16, "dimensions_of_bonding": 3, "is_polar": false, "nearest_neighbours_Å": {"Ba–O": 2.66, "Ba–Sb": 3.49, "Ba–Ag": 3.76}, "neighbours": {"Ba1": "2 O at 2.79 Å (180° apart) and 4 Ag at 3.76 Å", "Ba2": "1 O at 3.04 Å and 5 Sb (1 at 3.49 and 4 at 3.81 Å)", "Ba3": "2 O at 2.66 Å (180° apart), 2 Sb at 3.59 Å, 6 Ba (4 at 3.76 and 2 at 3.85 Å) and 2 Ag at 3.85 Å", "Ag": "12 Ba (4 at 3.76 and 8 at 3.85 Å) [cuboctahedron]", "Sb": "9 Ba (1 at 3.49, 4 at 3.59 and 4 at 3.81 Å)", "O": "6 Ba (4 at 2.66, 1 at 2.79 and 1 at 3.04 Å) [OBa₆ octahedron, uneven bonds]"}, "lowest_mixture_of_other_formulas": [{"formula": "Ba4Sb2O", "space_group": "I4mm", "share_of_atoms": 0.583, "formation_energy_eV_per_atom": -1.814, "structure_is_by_analogy": true}, {"formula": "BaAg", "space_group": "Pnma", "share_of_atoms": 0.167, "formation_energy_eV_per_atom": -0.242, "structure_is_from": "the Materials Project"}, {"formula": "BaO", "space_group": "Fm-3m", "share_of_atoms": 0.167, "formation_energy_eV_per_atom": -2.831, "structure_is_from": "the Materials Project"}, {"formula": "Ba", "share_of_atoms": 0.083}], "energy_above_that_mixture_meV_per_atom": 41}, "structure": {"cell": {"a": 5.314, "c": 29.041}, "sites": [["Ba", "2a", 0, 0, 0], ["Ba", "4e", 0, 0, 0.2007], ["Ba", "8g", 0, 0.5, 0.096], ["Ag", "2b", 0, 0, 0.5], ["Sb", "4e", 0, 0, 0.3209], ["O", "4e", 0, 0, 0.096]], "relaxed_in": "r²SCAN+rVV10", "before_relaxation": {"source": "a calculated one from the Alexandria database", "space_group": "I4/mmm", "cell": {"a": 5.374, "c": 29.935}, "sites": [["Ba", "2a", 0, 0, 0], ["Ba", "4e", 0, 0, 0.2031], ["Ba", "8g", 0, 0.5, 0.0981], ["Ag", "2b", 0, 0, 0.5], ["Sb", "4e", 0, 0, 0.3202], ["O", "4e", 0, 0, 0.0945]]}}, "notes_on_the_results": {"notes": ["The states at the Fermi level are averaged over about 0.1 eV. Its bands overlap so little that this average may be what gives it most of them, so they and the Sommerfeld coefficient are only rough.", "In its magnetic order, a distortion strains the crystal by up to 0.4% and shifts atoms by up to 0.03 Å, which is averaged out in the structure that is given.", "It has no gap, as the valence and conduction bands overlap, by at least 0.07 eV.", "With spin–orbit coupling it has no gap, as the valence and conduction bands overlap by at least 0.06 eV. Without it there is none, as they overlap by at least 0.07 eV. The two overlaps come from different k-points, so a change in them needn't all be the coupling's.", "Its bands, in r²SCAN+rVV10, touch or overlap only slightly, and that functional can close a real gap."], "on_the_method": {"known_error": "On compounds with a large volume per atom in our tests, it missed measured formation enthalpies by 0.06 eV per atom and volumes by 1.7% on average. Its competing phases and elements may have used any of our builds. Put on one zero, their energies agreed within 0.13 meV per atom in nine of ten, but about one magnetic run in fifty ended in another state."}}, "run_times": {"relaxation_and_ground_state": ["The learned potential PET-MAD, first guess at the structure, which DFT may not use (12 atoms): 14 s on 4 vCPUs (Intel Xeon).", "r²SCAN+rVV10 single point, 2 runs (12 atoms): 14 s (25 k-points, spin-polarised) and 17 s (128 k-points, light settings) on 4 vCPUs (Intel Xeon).", "r²SCAN+rVV10 single point, 10 runs: from 9 s (12 atoms, 256 k-points) to 1.7 min (24 atoms, 100 k-points, spin-polarised, light settings) on 16 vCPUs, summing to 5.0 min.", "r²SCAN+rVV10 relaxation, 3 runs: from 11 s (12 atoms, 100 k-points, 4 steps) to 50 s (24 atoms, 60 k-points, spin-polarised, 6 steps) on 16 vCPUs (AMD EPYC), summing to 85 s.", "r²SCAN+rVV10 single point with band energies, 3 runs (24 atoms, 144 k-points, spin-polarised): from 1.7 min (bands at 30 k-points) to 2.5 min (bands at 96 k-points) on 16 vCPUs (AMD EPYC), summing to 6.2 min.", "r²SCAN+rVV10 single point with density of states (24 atoms, 36 k-points, 288-point k-mesh for the density of states, spin-polarised): 7.1 min on 16 vCPUs (Intel Xeon).", "r²SCAN+rVV10+SOC single point with density of states, with its SCF unconverged (24 atoms, 36 k-points, 288-point k-mesh for the density of states): 29 min on 16 vCPUs (AMD EPYC).", "r²SCAN+rVV10+SOC single point with density of states (24 atoms, 36 k-points, 288-point k-mesh for the density of states): 25 min on 32 vCPUs (AMD EPYC).", "r²SCAN+rVV10+SOC single point with band energies (24 atoms, 36 k-points, bands at 11 k-points): 87 s on 16 vCPUs (AMD EPYC).", "Together these used 27 vCPU-hours."]}}